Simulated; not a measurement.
{"formula": "K3BiAs6Se12", "space_group": "P-3", "property": "electric field gradients and quadrupole couplings", "method": {"name": "r²SCAN+rVV10", "program": "dft", "known_error": "In our tests on 74 crystals, 83 quadrupole couplings of various elements lay typically 10% from the measured ones, and within 25% four times in five, though small ones can be far off."}, "notes": ["The gradients are for atoms at rest. Vzz is the tensor's principal value of largest size. A coupling is the size of eQVzz/h, for the isotope's tabulated quadrupole moment Q (Stone, IAEA, INDC(NDS)-0833, 2021, and for Bi arXiv:2503.19488). A site's number counts its element's sites in the structure's order. The gradients are calculated with harder PAW data than usual, which can change the gradients at elements other than Bi by about a tenth.", "Spin–orbit coupling is left out, which can move the gradients at and beside Bi. In our tests it moved some heavy elements' by next to nothing, and Bi's in Bi₂Se₃ by over half.", "The remaining notes are on the crystal's structure and ground state.", "Without spin–orbit coupling, the gap in r²SCAN+rVV10 of a compound of Pb, Bi or Po can be far wider than the real one, as it is in PbTe and Bi₂Te₃.", "With spin–orbit coupling a gap in r²SCAN+rVV10 is usually too narrow, so it needn't be nearer the real one than the gap without."], "caution": "The crystal's structure or ground state is in some doubt; see the notes after the results.", "structure": {"cell": {"a": 9.752, "c": 7.622}, "sites": [["K", "1a", 0, 0, 0], ["K", "2d", "1/3", "2/3", 0.172], ["Bi", "1b", 0, 0, 0.5], ["As", "6g", 0.156, 0.4549, 0.6313], ["Se", "6g", 0.0635, 0.7861, 0.2808], ["Se", "6g", 0.0946, 0.629, 0.8062]], "relaxed_in": "r²SCAN+rVV10", "starting_structure": "a calculated one from the Materials Project"}, "values": {"sites": {"K1": {"Vzz_1e21_V_per_m2": -0.41, "asymmetry": 0.0, "isotope": "39K", "quadrupole_coupling_size_MHz": 0.594, "highest_NQR_line_MHz": 0.297}, "K2": {"Vzz_1e21_V_per_m2": 0.123, "asymmetry": 0.0, "isotope": "39K", "quadrupole_coupling_size_MHz": 0.179, "highest_NQR_line_MHz": 0.089}, "Bi": {"Vzz_1e21_V_per_m2": -1.28, "asymmetry": 0.0, "Vzz_axis": "along c", "isotope": "209Bi", "quadrupole_coupling_size_MHz": 13.1, "highest_NQR_line_MHz": 2.18}, "As": {"Vzz_1e21_V_per_m2": -16.2, "asymmetry": 0.2, "isotope": "75As", "quadrupole_coupling_size_MHz": 122, "highest_NQR_line_MHz": 61.2}, "Se1": {"Vzz_1e21_V_per_m2": 37.8, "asymmetry": 0.57}, "Se2": {"Vzz_1e21_V_per_m2": -38.6, "asymmetry": 0.17}}}, "ground_state": {"method": "r²SCAN+rVV10", "program": "dft", "energy_above_hull_meV_per_atom": 0, "magnetic_order": "none"}, "notes_on_the_results": {"notes": ["By Löwdin's projections, Bi's p orbital along the axis of Vzz holds 0.79 electrons, and the two across it 0.77 each on average. These counts move charge from anions to cations, so they compare only between sites with like neighbours, and to about 0.03 electron. In our tests an imbalance of under 0.2 electron followed the gradient poorly.", "The remaining notes are on the crystal's structure and ground state.", "The ground state's band edges weren't searched for again with spin–orbit coupling, so its gap with that may be too wide."]}, "run_times": {"this_property": ["r²SCAN+rVV10 single point with electric field gradients (22 atoms, 80 k-points, 800 eV cutoff): 47 s on 16 vCPUs (AMD EPYC).", "r²SCAN+rVV10 single point (22 atoms, 80 k-points): 23 s on 16 vCPUs (AMD EPYC).", "Together these used 19 vCPU-minutes."]}}